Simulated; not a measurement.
{"series": "surface segregation, as the crystal changes (dopant: N; face: (001)-2×1; cover: Cl)", "what_changes": "the crystal", "about": "These values are gathered from the members' own records, and the series may have further members that aren't given here. A pair of members is compared in the methods that have both. The methods disagree on it if two put it in opposite orders, each by more than any stated margin, and it's otherwise too close to tell if one is within that margin. Signs are counted likewise. A percentage is null where the mean size is within the margin. Agreement between methods doesn't show that they're right.", "quantities": [{"quantity": "the segregation energy from a deep layer to the lowest site in the second outermost layer of the atoms that it replaces, with any cover left in place, in eV", "methods_and_checks": ["Plane-wave PAW DFT on slabs in the DFT code, with no zero-point terms. The structures were relaxed with r²SCAN+rVV10, and any other method is a single point on those. This sort of step missed our check against measurements. Against 6 measured segregation enthalpies on Si(001) and Ge(001), r²SCAN+rVV10 was off by 0.29 eV on average (53% of their mean size), and too low in 4. On the same structures the error was 0.30 eV (53%) in HSE06-D3(BJ), 0.26 eV (47%) in rev-vdW-DF2, 0.28 eV (51%) in RPBE. Of 9 differences over 0.3 eV between those cases, r²SCAN+rVV10 had the right sign in 8, and was off by 0.39 eV (72%) on average. The references are all one laboratory's, from growth that may not have reached equilibrium, and no compound was checked. RPBE has no dispersion term, so can put a state that dispersion binds, as it does a large adsorbed molecule, far too high. The methods' agreement is therefore also counted without it. "], "members": [{"member": "Ge, in a cell of four dimers", "note": "Its own record lists a doubt. On a finer k-mesh, r²SCAN+rVV10 gives -0.72 eV.", "r²SCAN+rVV10": -0.77, "HSE06-D3(BJ)": -0.93, "rev-vdW-DF2": -0.52, "RPBE": -0.55}, {"member": "Si", "note": "Its own record lists a doubt.", "r²SCAN+rVV10": -0.85, "HSE06-D3(BJ)": -0.9, "rev-vdW-DF2": -0.74, "RPBE": -0.74}], "agreement": {"margin": 0.03, "all methods but RPBE": {"on_each_member's_sign": {"agree": 2, "disagree": 0}, "on_each_pair's_order": {"agree": 0, "disagree": 0, "too_close_to_tell": 1}}, "all methods": {"on_each_member's_sign": {"agree": 2, "disagree": 0}, "on_each_pair's_order": {"agree": 0, "disagree": 0, "too_close_to_tell": 1}}, "HSE06-D3(BJ) against r²SCAN+rVV10": {"on_each_member's_sign": {"agree": 2, "disagree": 0}, "on_each_pair's_order": {"agree": 0, "disagree": 0, "too_close_to_tell": 1}, "mean_difference": -0.105, "mean_absolute_difference_as_percent_of_the_mean_size": 13.0, "mean_absolute_difference_in_changes_between_members_as_percent_of_their_mean_size": 137.5}, "rev-vdW-DF2 against r²SCAN+rVV10": {"on_each_member's_sign": {"agree": 2, "disagree": 0}, "on_each_pair's_order": {"agree": 1, "disagree": 0}, "mean_difference": 0.18, "mean_absolute_difference_as_percent_of_the_mean_size": 22.2, "mean_absolute_difference_in_changes_between_members_as_percent_of_their_mean_size": 175.0}, "RPBE against r²SCAN+rVV10": {"on_each_member's_sign": {"agree": 2, "disagree": 0}, "on_each_pair's_order": {"agree": 1, "disagree": 0}, "mean_difference": 0.165, "mean_absolute_difference_as_percent_of_the_mean_size": 20.4, "mean_absolute_difference_in_changes_between_members_as_percent_of_their_mean_size": 137.5}}}, {"quantity": "the segregation energy from a deep layer to a bare top site, whose covering atom goes to the gas as half a molecule, in eV", "methods_and_checks": ["Plane-wave PAW DFT on slabs in the DFT code, with no zero-point terms. The structures were relaxed with r²SCAN+rVV10, and any other method is a single point on those. This sort of step missed our check against measurements. Against 6 measured segregation enthalpies on Si(001) and Ge(001), r²SCAN+rVV10 was off by 0.29 eV on average (53% of their mean size), and too low in 4. On the same structures the error was 0.30 eV (53%) in HSE06-D3(BJ), 0.26 eV (47%) in rev-vdW-DF2, 0.28 eV (51%) in RPBE. Of 9 differences over 0.3 eV between those cases, r²SCAN+rVV10 had the right sign in 8, and was off by 0.39 eV (72%) on average. The references are all one laboratory's, from growth that may not have reached equilibrium, and no compound was checked. RPBE has no dispersion term, so can put a state that dispersion binds, as it does a large adsorbed molecule, far too high. The methods' agreement is therefore also counted without it. "], "members": [{"member": "Ge, in a cell of four dimers", "note": "Its own record lists a doubt. On a finer k-mesh, r²SCAN+rVV10 gives 0.24 eV.", "r²SCAN+rVV10": 0.2, "HSE06-D3(BJ)": 0.04, "rev-vdW-DF2": 0.33, "RPBE": -0.1}, {"member": "Si", "note": "Its own record lists a doubt.", "r²SCAN+rVV10": 0.24, "HSE06-D3(BJ)": 0.24, "rev-vdW-DF2": 0.16, "RPBE": -0.28}], "agreement": {"margin": 0.03, "all methods but RPBE": {"on_each_member's_sign": {"agree": 2, "disagree": 0}, "on_each_pair's_order": {"agree": 0, "disagree": 1}}, "all methods": {"on_each_member's_sign": {"agree": 0, "disagree": 2}, "on_each_pair's_order": {"agree": 0, "disagree": 1}}, "HSE06-D3(BJ) against r²SCAN+rVV10": {"on_each_member's_sign": {"agree": 2, "disagree": 0}, "on_each_pair's_order": {"agree": 1, "disagree": 0}, "mean_difference": -0.08, "mean_absolute_difference_as_percent_of_the_mean_size": 36.4, "mean_absolute_difference_in_changes_between_members_as_percent_of_their_mean_size": 400.0}, "rev-vdW-DF2 against r²SCAN+rVV10": {"on_each_member's_sign": {"agree": 2, "disagree": 0}, "on_each_pair's_order": {"agree": 0, "disagree": 1}, "mean_difference": 0.025, "mean_absolute_difference_as_percent_of_the_mean_size": 47.7, "mean_absolute_difference_in_changes_between_members_as_percent_of_their_mean_size": 525.0}, "RPBE against r²SCAN+rVV10": {"on_each_member's_sign": {"agree": 0, "disagree": 2}, "on_each_pair's_order": {"agree": 0, "disagree": 1}, "mean_difference": -0.41, "mean_absolute_difference_as_percent_of_the_mean_size": 186.4, "mean_absolute_difference_in_changes_between_members_as_percent_of_their_mean_size": 550.0}}}]}